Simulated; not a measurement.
{"formula": "Ca2Ir2Zn3In", "space_group": "Cm", "property": "Bader charges", "method": {"name": "r²SCAN, with Bader's analysis of the density", "program": "our DFT code", "known_error": "In our tests on over 100 crystals, our DFT code's and VASP's mean charges of an element differed by 0.01 e in the median, and by about 0.3 e at most, in perchlorates, where our DFT code's match a calculation with all the electrons."}, "notes": ["A Bader charge is not an oxidation state: in a salt it's usually smaller, and in an alloy it also counts how the atoms share the space.", "Our own script averages the atoms' charges, and gives any maximum of the density on a bond between two like atoms of a non-metal or metalloid to those atoms.", "Electrons between the atoms, as in an electride, count as an atom's unless the density has a maximum there.", "The values leave out spin–orbit coupling."], "values": {"mean_charges_e": {"Ca": 1.39, "Ir": -1.51, "Zn": 0.04, "In": 0.12}, "mean_basin_volumes_Å3": {"Ca": 14.0, "Ir": 26.9, "Zn": 17.8, "In": 23.4}}, "structure": {"cell": {"a": 10.383, "b": 4.198, "c": 7.286, "beta": 90.26}, "sites": [["Ca", "2a", 0, 0, 0], ["Ca", "2a", 0.1309, 0, 0.5205], ["Ir", "2a", 0.2786, 0, 0.0107], ["Ir", "2a", 0.8442, 0, 0.5271], ["Zn", "2a", 0.4013, 0, 0.7121], ["Zn", "2a", 0.7207, 0, 0.8292], ["Zn", "2a", 0.7189, 0, 0.2073], ["In", "2a", 0.4231, 0, 0.3194]], "relaxed_in": "r²SCAN", "starting_structure": "a calculated one from the Open Quantum Materials Database"}, "ground_state": {"method": "r²SCAN", "program": "our DFT code", "energy_above_hull_meV_per_atom": 68, "magnetic_order": "none"}, "run_times": {"this_property": ["Our DFT code, r²SCAN single point with Bader charges (8 atoms, 576 k-points): 28 s on 16 vCPUs (AMD EPYC)."]}}